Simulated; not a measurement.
{"formula": "Mg8CuGa2", "space_group": "C2/m", "property": "optical response and colour of a metal", "method": {"name": "r²SCAN", "program": "dft", "known_error": "In our tests on 21 metals, its reflectance near 633 nm missed the measured one by 4 percentage points in the median, but by 19 to 28 in copper, TiN and AuAl₂, and in an earlier test by 38 in VN."}, "notes": ["The spectrum is that of independent particles, without local fields or spin–orbit coupling. The free electrons' damping isn't calculated, but taken as 0.1 eV. The transitions between bands are smeared by 0.1 eV, and their lifetimes, which would smooth peaks and dips, are left out.", "A reflectance is a flat surface's at normal incidence, and the colour is that of its mirror reflection in daylight. They and ε are means over polarisations. The film is free-standing and has that mean ε, and the sunlight is AM1.5G. The sphere is far smaller than the wavelength, and a value for a range is a mean over photon energy.", "The lowest plasmon is taken as the first energy at which ε₁ rises through zero with an ε₂ under 2, or under 5 if that zero is sharp. The strongest peak of energy loss can lie far higher. Over 8 eV ε₁ often grazes zero, so the plasmon can be many eV wide, and another zero could have counted. Its energy hasn't been tested against measurement."], "structure": {"cell": {"a": 15.579, "b": 4.573, "c": 6.604, "beta": 112.73}, "sites": [["Mg", "4i", 0.0968, 0, 0.4346], ["Mg", "4i", 0.1608, 0, 0.9345], ["Mg", "4i", 0.3092, 0, 0.7285], ["Mg", "4i", 0.4786, 0, 0.2096], ["Cu", "2a", 0, 0, 0], ["Ga", "4i", 0.3212, 0, 0.3193]], "relaxed_in": "r²SCAN", "starting_structure": "a calculated one from the Alexandria database"}, "values": {"unscreened_plasma_energy_of_free_electrons_eV": 5.44, "least_unscreened_plasma_energy_over_polarisations_eV": 5.23, "polarisation_of_plasmon_and_onset": "none, as they are those of the mean ε", "lowest_plasmon_eV": 12.12, "interband_onset_eV": null, "reflectance_percent": {"450 nm": 80, "550 nm": 77, "633 nm": 75, "650 nm": 75}, "permittivity_at_633_nm": {"ε1": -23, "ε2": 31}, "interband_ε2": {"0.5 eV": 84, "0.75 eV": 47, "1 eV": 44, "1.25 eV": 56, "1.5 eV": 49, "2 eV": 30, "3 eV": 8.3, "5 eV": 1.8}, "plasmonic_quality_−ε1/ε2_at_633_nm": 0.73, "colour_CIELAB": {"L*": 90, "a*": 0, "b*": -2, "C*": 2}, "sunlight_absorbed_by_an_opaque_piece_percent": 24, "daylight_through_a_10_nm_film_percent": 13, "width_of_hyperbolic_range_eV": 0.0, "absorption_of_a_small_sphere_in_water_um2_per_um3": {"400 to 700 nm": 7.9, "700 to 1350 nm": 2.7}, "mean_interband_ε2_from_800_to_2500_nm": 52}, "ground_state": {"method": "r²SCAN", "program": "dft", "energy_above_hull_meV_per_atom": 45, "magnetic_order": "none"}, "notes_on_the_results": {"notes": ["The free electrons' plasma energy is 5.44 eV (5.8 at 10° from a, 5.3 along b and 5.2 at 13° from c). With the transitions between bands, the lowest plasmon lies at 12.12 eV, where the mean ε₁ rises through zero and ε₂, with the free electrons' part, is 0.17.", "Up to 8 eV, the mean ε₂ of the transitions between bands has a local peak of 56 at 1.3 eV. It is already over 1 at 0.3 eV, the lowest energy that is looked at, so no onset is given. A clear window, in which it stays under 1 just above the plasmon, is looked for only where the plasmon lies under 5 eV.", "At 633 nm, depending on the polarisation, the reflectance runs from 73 to 77%, a contrast of 4 points.", "The absorption of a small sphere of it in water has no strong, clear peak between 0.5 and 5 eV, but rises to 146 μm² per μm³ by 5 eV. The sphere's plasmon needs ε₁ near −3.5 and a small ε₂.", "From 1.07 eV to 1.35 eV, ε₁ is negative for one polarisation and positive for another. But to count as hyperbolic it has to be larger in size than ε₂ in both, and no such range is 0.05 eV wide. Within that stretch it comes nearest at 1.20 eV, where ε is −20 + 60i at 8° from a and 5.7 + 46i along b."]}, "run_times": {"this_property": ["r²SCAN single point with independent-particle optics (11 atoms, 336 k-points, 128 bands, k·p interpolation between the k-points): 43 s on 16 vCPUs (AMD EPYC)."]}}